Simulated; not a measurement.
{"formula": "C12H8O4", "space_group": "P-1", "property": "electric field gradients and quadrupole couplings", "method": {"name": "r²SCAN+rVV10", "program": "dft", "known_error": "In our tests on 74 crystals, 83 quadrupole couplings of various elements lay typically 10% from the measured ones, and within 25% four times in five, though small ones can be far off."}, "notes": ["The gradients are for atoms at rest. Vzz is the tensor's principal value of largest size. A coupling is the size of eQVzz/h, for the isotope's tabulated quadrupole moment Q (Stone, IAEA, INDC(NDS)-0833, 2021). A site's number counts its element's sites in the structure's order.", "Our tests had no ²H. Where water or a CH₃, NH₃ or NH₄ group turns, a measured coupling is an average, and can be far smaller.", "The remaining notes are on the crystal's structure and ground state.", "In a crystal of molecules, the gap in r²SCAN+rVV10 was typically 35 to 45% narrower than by G₀W₀ in our tests."], "caution": "Some of these results are doubtful; see the notes after them.", "values": {"sites": {"C1": {"Vzz_1e21_V_per_m2": 2.99, "asymmetry": 0.11}, "C2": {"Vzz_1e21_V_per_m2": 3.09, "asymmetry": 0.24}, "C3": {"Vzz_1e21_V_per_m2": 3.21, "asymmetry": 0.13}, "C4": {"Vzz_1e21_V_per_m2": 3.17, "asymmetry": 0.29}, "C5": {"Vzz_1e21_V_per_m2": 2.15, "asymmetry": 0.76}, "C6": {"Vzz_1e21_V_per_m2": 3.76, "asymmetry": 0.84}, "H1": {"Vzz_1e21_V_per_m2": 2.81, "asymmetry": 0.07, "isotope": "2H", "quadrupole_coupling_size_MHz": 0.194, "highest_NQR_line_MHz": 0.149}, "H2": {"Vzz_1e21_V_per_m2": 2.84, "asymmetry": 0.06, "isotope": "2H", "quadrupole_coupling_size_MHz": 0.196, "highest_NQR_line_MHz": 0.15}, "H3": {"Vzz_1e21_V_per_m2": 2.85, "asymmetry": 0.05, "isotope": "2H", "quadrupole_coupling_size_MHz": 0.197, "highest_NQR_line_MHz": 0.15}, "H4": {"Vzz_1e21_V_per_m2": 2.15, "asymmetry": 0.17, "isotope": "2H", "quadrupole_coupling_size_MHz": 0.148, "highest_NQR_line_MHz": 0.118}, "O1": {"Vzz_1e21_V_per_m2": 12.3, "asymmetry": 0.11, "Vzz_axis": "at 46° to the line to its nearest atom, an H", "isotope": "17O", "quadrupole_coupling_size_MHz": 7.62, "highest_NQR_line_MHz": 2.28}, "O2": {"Vzz_1e21_V_per_m2": -12.7, "asymmetry": 0.44, "Vzz_axis": "at 86° to its shortest bond (to C)", "isotope": "17O", "quadrupole_coupling_size_MHz": 7.87, "highest_NQR_line_MHz": 2.28}}}, "structure": {"cell": {"a": 3.636, "b": 6.235, "c": 9.678, "alpha": 87.64, "beta": 96.12, "gamma": 93.79}, "sites": [["C", "2i", -0.0643, 0.1024, 0.0137], ["C", "2i", -0.0654, 0.1624, 0.1531], ["C", "2i", 0.189, 0.7625, 0.0993], ["C", "2i", 0.0549, 1.0271, 0.261], ["C", "2i", 0.1845, 0.8256, 0.2339], ["C", "2i", 0.3216, 0.6806, 0.3496], ["H", "2i", -0.1671, 0.3164, 0.1737], ["H", "2i", 0.0537, 1.0729, 0.3675], ["H", "2i", 0.2915, 0.6079, 0.0806], ["H", "2i", 0.3752, 0.6366, 0.5481], ["O", "2i", 0.2672, 0.7414, 0.4737], ["O", "2i", 0.4767, 0.5156, 0.33]], "relaxed_in": "r²SCAN+rVV10", "starting_structure": "a measured one from the Crystallography Open Database"}, "ground_state": {"method": "r²SCAN+rVV10", "program": "dft", "energy_above_hull_meV_per_atom": 167, "magnetic_order": "none"}, "notes_on_the_results": {"notes": ["By Löwdin's projections, O1's p orbital along the axis of Vzz holds 1.37 electrons, and the two across it 1.73 each on average; O2's p orbital along the axis of Vzz holds 1.80 electrons, and the two across it 1.50 each on average. These counts move charge from anions to cations, so they compare only between sites with like neighbours, and to about 0.03 electron. In our tests such counts followed large changes of a gradient, but not always those of about 10%.", "Where the asymmetry is near 1, Vzz's sign and axis say little.", "The remaining notes are on the crystal's structure and ground state.", "The crystal's relaxation moved far from the starting structure.", "Its volume ends 7% smaller and its cell's b ends 17% shorter than in the measured structure from which it began. The calculation leaves out thermal and zero-point expansion."]}, "run_times": {"this_property": ["r²SCAN+rVV10 single point with electric field gradients (24 atoms, 180 k-points): 10 s on 16 vCPUs (AMD EPYC).", "r²SCAN+rVV10 single point (24 atoms, 180 k-points): 12 s on 16 vCPUs (AMD EPYC).", "Together these used 5.9 vCPU-minutes."]}}